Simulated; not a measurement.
{"formula": "CuGaCr4Se8", "space_group": "F-43m", "property": "Bader charges", "method": {"name": "r²SCAN, with Bader's analysis of the density", "program": "our DFT code", "known_error": "In our tests on over 100 crystals, our DFT code's and VASP's mean charges of an element differed by 0.01 e in the median, and by about 0.3 e at most, in perchlorates, where our DFT code's match a calculation with all the electrons."}, "notes": ["A Bader charge is not an oxidation state: in a salt it's usually smaller, and in an alloy it also counts how the atoms share the space.", "Our own script averages the atoms' charges, and gives any maximum of the density on a bond between two like atoms of a non-metal or metalloid to those atoms.", "Electrons between the atoms, as in an electride, count as an atom's unless the density has a maximum there.", "The remaining notes are on the crystal's structure and ground state.", "r²SCAN can give a metal moments that are too large, or that the real one lacks, and can choose the wrong order."], "caution": "The crystal's structure or ground state is in some doubt; see the notes after the results.", "structure": {"cell": {"a": 10.495}, "sites": [["Cu", "4a", 0, 0, 0], ["Ga", "4c", 0.25, 0.25, 0.25], ["Cr", "16e", 0.629, 0.629, 0.629], ["Se", "16e", 0.3839, 0.3839, 0.3839], ["Se", "16e", 0.8672, 0.8672, 0.8672]], "relaxed_in": "r²SCAN", "starting_structure": "a calculated one from the Materials Project"}, "values": {"mean_charges_e": {"Cu": 0.48, "Ga": 1.1, "Cr": 1.26, "Se": -0.83}, "mean_basin_volumes_Å3": {"Cu": 15.5, "Ga": 15.1, "Cr": 10.7, "Se": 27.0}}, "ground_state": {"method": "r²SCAN", "program": "our DFT code", "energy_above_hull_meV_per_atom": 0, "magnetic_order": "ferromagnetic", "kind_of_order_is_decided_in_this_method": false}, "notes_on_the_results": {"notes": ["The remaining notes are on the crystal's structure and ground state.", "The magnetic order is undecided, since the lowest states are too close to rank with confidence.", "The gap depends on the order: in r²SCAN and on the same k-points, another state, with opposed spins and no net moment, has a gap of 0.59 eV.", "The ground state's bands, in r²SCAN, touch or overlap only slightly, and that functional can close a real gap."]}, "run_times": {"this_property": ["Our DFT code, r²SCAN single point with Bader charges (14 atoms, 432 k-points, spin-polarised): 35 s on 16 vCPUs (AMD EPYC)."]}}